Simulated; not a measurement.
{"formula": "TmZn12", "space_group": "I4/mmm", "property": "orbital make-up of the electronic states", "method": {"name": "r²SCAN, with Löwdin's projections of the states", "program": "our DFT code", "known_error": "In our tests on 61 crystals, our DFT code and VASP agreed within 0.05 eV on a centre and 1 point on a share nine times in ten, but another choice of orbitals often changes a share by 10 to 60% of itself, and typically moves a centre by 0.1 eV, or by 0.3 for an early metal's d and 0.7 for a metal's p."}, "notes": ["Our DFT code projects the states on free atoms' orbitals, made orthogonal by Löwdin's method, and our own script averages over energy, so counts and shares are approximate.", "A shell's centre is the mean energy of the middle 80% of its filled states, over all its element's atoms, and its marks are the means around their 10% and 90% points. Its count includes its share of the bonds, so a formally empty shell has one too.", "In our tests against measurement (in arXiv:1505.05245 and arXiv:2007.11150), r²SCAN put the d states of Zn and Cd 1.6 to 3.2 eV too high.", "Energies are from the Fermi level, and states are counted down to −17 eV. A shell may have gaps between its marks, so its centre is a mean and needn't be a level. Weight in a distant band can pull a mark far out, and the centre too.", "Densities of states are of both spins, and are converged to about 5%, except beside narrow peaks and in dips. Those at the Fermi level are averaged over about 0.1 eV, so beside a steep edge they take in its tail.", "The d shell of Tm is wide enough to take in part of the neighbours' states, so its weight in the filled states and at the Fermi level can be too high.", "The remaining notes are on the crystal's structure and ground state.", "Tm is calculated as trivalent, with its 4f electrons held in the core, so their moment and levels are left out. Its PAW file is pslibrary's, regenerated with an added f projector that was set by agreement with VASP."], "caution": "Some of these results are doubtful; see the notes after them.", "structure": {"cell": {"a": 8.716, "c": 5.112}, "sites": [["Tm", "2a", 0, 0, 0], ["Zn", "8f", 0.25, 0.25, 0.25], ["Zn", "8i", 0.3538, 0, 0], ["Zn", "8j", 0.2835, 0.5, 0]], "relaxed_in": "r²SCAN", "starting_structure": "a calculated one from the Materials Project"}, "values": {"filled_shells": {"Tm 5d": {"electrons_per_atom": 3.2, "centre_eV": -2.29, "lower_mark_eV": -7.1, "upper_mark_eV": -0.5}, "Zn 3d": {"electrons_per_atom": 10.0, "centre_eV": -7.87, "lower_mark_eV": -8.6, "upper_mark_eV": -7.3}}, "states_at_the_fermi_level_per_eV_per_atom": 0.18, "mean_states_per_eV_per_atom_in_ranges_from_the_fermi_level": {"−1.5 to 0 eV": 0.3, "−0.3 to 0 eV": 0.19, "0 to 0.3 eV": 0.19, "0 to 1.5 eV": 0.2}, "shares_at_the_fermi_level_percent": {"Tm 5d": 22, "Zn 3d": 3, "the rest": 75}, "states_at_the_fermi_level_per_eV_per_atom_of_its_element": {"Tm 5d": 0.51, "Zn 3d": 0.005}}, "ground_state": {"method": "r²SCAN", "program": "our DFT code", "energy_above_hull_meV_per_atom": 0, "magnetic_order_without_4f_moments": "none"}, "notes_on_the_results": {"notes": ["Within 1.5 eV of the Fermi level the density of states, per eV and atom and averaged over about 0.1 eV, is highest (0.40) at −0.70 eV. Within 1.5 eV of the Fermi level it is lowest (0.17) at +0.90 eV.", "The rest of the states lies in shells that aren't named, such as most elements' outer s, or in no orbital, as between the atoms. At the Fermi level it is so large that the named shells are a poor description. Most metals' empty p shells aren't projected on, so their neighbours' counts and shares take in part of that weight."]}, "run_times": {"this_property": ["Our DFT code, r²SCAN single point with density of states (13 atoms, 8×8×8 k-mesh, 15×15×15 k-mesh for the density of states): 40 s on 16 vCPUs (AMD EPYC)."]}}